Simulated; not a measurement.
{"formula": "Ta6V3Ni3C2", "space_group": "Imm2", "property": "orbital make-up of the electronic states", "method": {"name": "r²SCAN, with Löwdin's projections of the states", "program": "our DFT code", "known_error": "In our tests on 61 crystals, our DFT code and VASP agreed within 0.05 eV on a centre and 1 point on a share nine times in ten, but another choice of orbitals often changes a share by 10 to 60% of itself, and typically moves a centre by 0.1 eV, or by 0.3 for an early metal's d and 0.7 for a metal's p."}, "notes": ["Our DFT code projects the states on free atoms' orbitals, made orthogonal by Löwdin's method, and our own script averages over energy, so counts and shares are approximate.", "A shell's centre is the mean energy of the middle 80% of its filled states, over all its element's atoms, and its marks are the means around their 10% and 90% points. Its count includes its share of the bonds, so a formally empty shell has one too.", "Energies are from the Fermi level, and states are counted down to −12 eV, or −17 for Ta 5d, V 3d and C 2p. A shell may have gaps between its marks, so its centre is a mean and needn't be a level. Weight in a distant band can pull a mark far out, and the centre too.", "Densities of states are of both spins, and are converged to about 5%, except beside narrow peaks and in dips. Those at the Fermi level are averaged over about 0.1 eV, so beside a steep edge they take in its tail.", "The rest of the states lies in shells that aren't named, such as most elements' outer s, or in no orbital, as between the atoms. Most metals' empty p shells aren't projected on, so their neighbours' counts and shares take in part of that weight.", "These states are calculated without spin–orbit coupling, which would split Ta 5d."], "values": {"filled_shells": {"Ta 5d": {"electrons_per_atom": 4.0, "centre_eV": -2.72, "lower_mark_eV": -6.4, "upper_mark_eV": -0.5}, "V 3d": {"electrons_per_atom": 4.0, "centre_eV": -1.85, "lower_mark_eV": -3.8, "upper_mark_eV": -0.4}, "Ni 3d": {"electrons_per_atom": 8.7, "centre_eV": -2.54, "lower_mark_eV": -3.7, "upper_mark_eV": -1.0}, "C 2p": {"electrons_per_atom": 3.3, "centre_eV": -4.66, "lower_mark_eV": -6.6, "upper_mark_eV": -2.3}}, "states_at_the_fermi_level_per_eV_per_atom": 0.71, "mean_states_per_eV_per_atom_in_ranges_from_the_fermi_level": {"−1.5 to 0 eV": 0.86, "−0.3 to 0 eV": 0.78, "0 to 0.3 eV": 0.62, "0 to 1.5 eV": 0.69}, "shares_at_the_fermi_level_percent": {"Ta 5d": 40, "V 3d": 27, "Ni 3d": 22, "C 2p": 2, "the rest": 9}, "states_at_the_fermi_level_per_eV_per_atom_of_its_element": {"Ta 5d": 0.66, "V 3d": 0.91, "Ni 3d": 0.73, "C 2p": 0.08}}, "structure": {"cell": {"a": 8.099, "b": 8.121, "c": 11.488}, "sites": [["Ta", "2a", 0, 0, 0], ["Ta", "2a", 0, 0, 0.3791], ["Ta", "2b", 0, 0.5, 0.1313], ["Ta", "2b", 0, 0.5, 0.7494], ["Ta", "8e", 0.1896, 0.1899, 0.1855], ["Ta", "8e", 0.1907, 0.3101, 0.9348], ["V", "4c", 0.2411, 0, 0.8114], ["V", "4d", 0, 0.2512, 0.5666], ["V", "4d", 0, 0.3388, 0.3554], ["Ni", "4c", 0.1596, 0, 0.6059], ["Ni", "4c", 0.3447, 0, 0.0153], ["Ni", "4d", 0, 0.1548, 0.7622], ["C", "4c", 0.2493, 0, 0.3097], ["C", "4d", 0, 0.2493, 0.0605]], "relaxed_in": "r²SCAN", "starting_structure": "a calculated one from the Materials Project"}, "ground_state": {"method": "r²SCAN", "program": "our DFT code", "energy_above_hull_meV_per_atom": 0, "magnetic_order": "none"}, "notes_on_the_results": {"notes": ["Within 1.5 eV of the Fermi level the density of states, per eV and atom and averaged over about 0.1 eV, is highest (1.00) at −1.35 eV. Within 1.5 eV of the Fermi level it is lowest (0.52) at +0.95 eV."]}, "run_times": {"this_property": ["Our DFT code, r²SCAN single point with density of states (28 atoms, 6×6×6 k-mesh, 12×12×12 k-mesh for the density of states): 9.1 min on 16 vCPUs (Intel Xeon)."]}}